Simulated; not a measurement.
{"material": "amorphous Ta₂Zr₂O₉ on InAlAs₂", "family": "amorphous insulators on silicon, germanium and other cubic channels", "design": {"channel": "InAlAs2", "host": "Ta", "guest": "Zr", "share": 0.5, "nitrogen": 0}, "what": "one cell of amorphous Ta₂Zr₂O₉", "formula": "Ta16Zr16O72", "method": "Quenched from the melt with the learned potential PET-MAD, which also gave the vibrations, and relaxed with its cell in r²SCAN (our DFT code). The gap with vibrations is from one snapshot, so its difference from the gap at rest is noisy. A gap is at Γ. It passes over one filled level for every 20 anions, and up to as many empty ones that are spread over fewer than ten atoms. The optical permittivity is from r²SCAN in VASP.", "check_against_measurements": {"summary": "This method failed its check, against internal photoemission from one group on 12 channels and photoemission from seven groups on silicon. Between channels, a change in the insulator's conduction edge over the channel's valence edge was 0.68 eV off (root mean square), where 0.5 was allowed and predicting no change gives 0.70. A change of insulator was 0.69 eV off for electrons, against 0.64, and 0.87 for holes, against 0.92. Without silica, both were about twice as far off as predicting no change. Against internal photoemission, the conduction edges of insulators other than silica lay 0.5 eV too low on silicon, on average, and 0.5 eV too high on germanium. Barriers for holes were 0.7 eV too high on average, and Al₂O₃'s and HfO₂'s on silicon 0.9 to 2.3 eV too high. Nine of the alloy channels weren't compared, SiGe among them. The channel's gap, which the barrier for electrons subtracts, is unchecked, as are the density, the permittivity and the bonds.", "properties": {}}, "caveats": ["By our own rule, a cell is partly crystallised if its cations' strongest Bragg peak is over half a perfect crystal's. Glassy ones have 0.15 to 0.4 of it, and some lie between.", "The hybrid's gaps of these glasses can miss those of real films by about 2 eV either way. Silica's is 9.9 eV against a measured 8.9 (Afanas'ev and Stesmans, 2000)."], "quench_ps": 14.4, "partly_crystallised": false, "density_g_cm3": 6.175, "optical_permittivity_zz": 4.126, "gap_ev": {"r2scan": 4.188, "hse06": 5.261, "dielectric_dependent_pbe0": 5.958, "dielectric_dependent_pbe0_with_vibrations": 5.591}, "cations": {"Ta": {"anions_around": 5.375, "median_bond_angstrom": 1.951}, "Zr": {"anions_around": 6.125, "median_bond_angstrom": 2.119}}, "largest_force_left_ev_angstrom": 0.044, "structure_from_learned_potential": {"lattice_angstrom": [[11.422, 0.0, 0.0], [0.0, 11.422, 0.0], [0.0, 0.0, 11.422]], "sites_fractional": [["O", 0.4274, 0.3674, 0.1486], ["O", 0.8324, 0.1582, 0.3963], ["O", 0.572, 0.509, 0.4053], ["O", 0.0389, 0.1531, 0.9856], ["O", 0.6141, 0.3768, 0.9586], ["O", 0.4132, 0.2925, 0.8237], ["O", 0.337, 0.2802, 0.3508], ["O", 0.3322, 0.5999, 0.6179], ["Zr", 0.1857, 0.8195, 0.8484], ["O", 0.2262, 0.2939, 0.5625], ["Zr", 0.2898, 0.2143, 0.7298], ["O", 0.7793, 0.9552, 0.0291], ["O", 0.1763, 0.3664, 0.9752], ["Zr", 0.3918, 0.0108, 0.9572], ["Zr", 0.9259, 0.8572, 0.9752], ["O", 0.719, 0.8305, 0.4795], ["Ta", 0.2024, 0.4884, 0.8756], ["O", 0.2297, 0.4118, 0.7338], ["O", 0.7742, 0.5098, 0.887], ["O", 0.0957, 0.9335, 0.9477], ["Ta", 0.9641, 0.2584, 0.3976], ["Ta", 0.3627, 0.7628, 0.585], ["Zr", 0.3799, 0.6675, 0.0151], ["O", 0.9573, 0.284, 0.5587], ["O", 0.7911, 0.6118, 0.4445], ["O", 0.2357, 0.8061, 0.2559], ["Ta", 0.6515, 0.9123, 0.1442], ["O", 0.9732, 0.251, 0.2216], ["O", 0.5128, 0.0284, 0.7992], ["O", 0.7993, 0.7395, 0.7078], ["Ta", 0.0692, 0.2752, 0.0846], ["O", 0.1752, 0.0308, 0.5144], ["O", 0.9293, 0.9729, 0.5757], ["O", 0.8145, 0.7253, 0.941], ["O", 0.0166, 0.7448, 0.8525], ["O", 0.6655, 0.3513, 0.6935], ["Ta", 0.2705, 0.1628, 0.4543], ["O", 0.2777, 0.5019, 0.391], ["O", 0.3736, 0.4936, 0.9367], ["Ta", 0.459, 0.3464, 0.9723], ["O", 0.5603, 0.2064, 0.2568], ["O", 0.3223, 0.8256, 0.7293], ["O", 0.8511, 0.5783, 0.1439], ["Zr", 0.263, 0.4361, 0.2279], ["Zr", 0.0516, 0.0653, 0.8313], ["Ta", 0.2669, 0.4649, 0.546], ["Ta", 0.9417, 0.5924, 0.4912], ["O", 0.2056, 0.7864, 0.516], ["O", 0.3757, 0.1308, 0.5973], ["O", 0.5446, 0.6787, 0.9786], ["Zr", 0.3774, 0.8769, 0.3316], ["O", 0.3913, 0.9208, 0.5099], ["Zr", 0.5941, 0.3998, 0.2625], ["Zr", 0.5152, 0.9833, 0.6284], ["O", 0.8965, 0.3203, 0.794], ["O", 0.3338, 0.0261, 0.1182], ["O", 0.1076, 0.9224, 0.7149], ["O", 0.315, 0.585, 0.1525], ["O", 0.9379, 0.376, 0.0427], ["O", 0.3507, 0.06, 0.3418], ["O", 0.2257, 0.6516, 0.9068], ["O", 0.9952, 0.8096, 0.1342], ["Zr", 0.6148, 0.6811, 0.4812], ["Ta", 0.9084, 0.4408, 0.1953], ["O", 0.604, 0.5305, 0.1582], ["O", 0.7616, 0.3658, 0.2305], ["O", 0.1022, 0.4987, 0.5565], ["O", 0.6985, 0.0145, 0.2646], ["O", 0.0922, 0.4455, 0.1899], ["Ta", 0.5853, 0.4173, 0.5557], ["O", 0.0448, 0.5107, 0.8271], ["O", 0.8891, 0.9883, 0.8412], ["O", 0.2209, 0.2541, 0.1609], ["O", 0.3309, 0.8386, 0.9669], ["O", 0.5997, 0.0664, 0.4936], ["O", 0.7171, 0.1858, 0.8833], ["O", 0.4466, 0.1851, 0.0195], ["Zr", 0.0293, 0.3743, 0.6857], ["O", 0.903, 0.5226, 0.6453], ["O", 0.2636, 0.0759, 0.8424], ["Ta", 0.0747, 0.7835, 0.2724], ["O", 0.4298, 0.3911, 0.5772], ["Zr", 0.3813, 0.1756, 0.1953], ["O", 0.1154, 0.1984, 0.39], ["O", 0.9424, 0.4274, 0.375], ["O", 0.5307, 0.7955, 0.6224], ["O", 0.031, 0.6453, 0.3478], ["O", 0.9662, 0.7476, 0.5529], ["Zr", 0.699, 0.6198, 0.0413], ["Ta", 0.7439, 0.3466, 0.836], ["Zr", 0.6951, 0.0196, 0.873], ["Ta", 0.0837, 0.9015, 0.546], ["O", 0.0328, 0.8986, 0.3745], ["Ta", 0.8066, 0.8675, 0.6091], ["O", 0.7065, 0.7635, 0.1545], ["O", 0.4492, 0.7272, 0.4204], ["O", 0.5675, 0.9667, 0.0044], ["O", 0.6131, 0.5692, 0.6137], ["O", 0.1055, 0.2132, 0.745], ["Ta", 0.669, 0.143, 0.3716], ["O", 0.6993, 0.9667, 0.6926], ["Zr", 0.8916, 0.6241, 0.805], ["O", 0.6449, 0.3029, 0.4428], ["O", 0.5039, 0.8752, 0.2187]]}, "structure_after_r2scan": {"lattice_angstrom": [[11.249, -0.039, -0.118], [-0.039, 11.456, -0.072], [-0.118, -0.072, 11.493]], "sites_fractional": [["O", 0.4286, 0.3704, 0.1533], ["O", 0.8338, 0.1519, 0.3882], ["O", 0.5659, 0.505, 0.41], ["O", 0.0363, 0.1536, 0.9816], ["O", 0.6196, 0.3785, 0.9674], ["O", 0.4135, 0.2947, 0.8301], ["O", 0.3376, 0.2787, 0.3522], ["O", 0.3359, 0.5999, 0.6146], ["Zr", 0.1878, 0.8201, 0.8456], ["O", 0.2251, 0.2921, 0.5621], ["Zr", 0.292, 0.216, 0.7287], ["O", 0.7803, 0.9533, 0.0297], ["O", 0.1704, 0.3713, 0.9748], ["Zr", 0.3916, 0.0148, 0.9584], ["Zr", 0.9288, 0.858, 0.975], ["O", 0.7171, 0.828, 0.4809], ["Ta", 0.2061, 0.4897, 0.8755], ["O", 0.2324, 0.4124, 0.7341], ["O", 0.7751, 0.5096, 0.8868], ["O", 0.0991, 0.9352, 0.9451], ["Ta", 0.9643, 0.2572, 0.393], ["Ta", 0.3589, 0.7629, 0.5821], ["Zr", 0.3829, 0.675, 0.0215], ["O", 0.9573, 0.283, 0.5537], ["O", 0.7873, 0.6089, 0.4415], ["O", 0.2343, 0.8066, 0.2592], ["Ta", 0.6502, 0.9069, 0.1405], ["O", 0.9749, 0.2517, 0.2183], ["O", 0.5126, 0.0308, 0.7984], ["O", 0.7965, 0.7402, 0.7097], ["Ta", 0.0655, 0.2771, 0.0799], ["O", 0.1747, 0.033, 0.5168], ["O", 0.9261, 0.9764, 0.5779], ["O", 0.8176, 0.7226, 0.9424], ["O", 0.0186, 0.7449, 0.8521], ["O", 0.6621, 0.3481, 0.7013], ["Ta", 0.2739, 0.1614, 0.4532], ["O", 0.2778, 0.4995, 0.3922], ["O", 0.3767, 0.4948, 0.9457], ["Ta", 0.4617, 0.3483, 0.9788], ["O", 0.56, 0.2098, 0.2583], ["O", 0.3232, 0.8282, 0.725], ["O", 0.8542, 0.5791, 0.1464], ["Zr", 0.2645, 0.4404, 0.2271], ["Zr", 0.0532, 0.0651, 0.8281], ["Ta", 0.2684, 0.4627, 0.5457], ["Ta", 0.9404, 0.5933, 0.4911], ["O", 0.1983, 0.7854, 0.5167], ["O", 0.3786, 0.1317, 0.5974], ["O", 0.5477, 0.6821, 0.9793], ["Zr", 0.3827, 0.8746, 0.3265], ["O", 0.3908, 0.9189, 0.5061], ["Zr", 0.5942, 0.4039, 0.2647], ["Zr", 0.5147, 0.9833, 0.6284], ["O", 0.8977, 0.3227, 0.7902], ["O", 0.3329, 0.0272, 0.1179], ["O", 0.1066, 0.9224, 0.714], ["O", 0.3132, 0.5886, 0.1538], ["O", 0.9279, 0.374, 0.0417], ["O", 0.3541, 0.0588, 0.3407], ["O", 0.233, 0.6533, 0.9035], ["O", 0.9965, 0.8093, 0.1335], ["Zr", 0.612, 0.678, 0.4847], ["Ta", 0.9093, 0.4414, 0.1963], ["O", 0.6055, 0.5344, 0.1621], ["O", 0.7623, 0.3664, 0.233], ["O", 0.1027, 0.4987, 0.5571], ["O", 0.6833, 0.0088, 0.2663], ["O", 0.0913, 0.4483, 0.1876], ["Ta", 0.588, 0.414, 0.5599], ["O", 0.0467, 0.5133, 0.8238], ["O", 0.8884, 0.9854, 0.84], ["O", 0.2204, 0.2582, 0.158], ["O", 0.3331, 0.842, 0.9642], ["O", 0.5989, 0.0655, 0.4938], ["O", 0.7207, 0.1852, 0.8884], ["O", 0.4471, 0.1877, 0.0237], ["Zr", 0.03, 0.3736, 0.6823], ["O", 0.9017, 0.5243, 0.6418], ["O", 0.2631, 0.0784, 0.84], ["Ta", 0.071, 0.784, 0.2751], ["O", 0.4306, 0.3872, 0.582], ["Zr", 0.3799, 0.1767, 0.1969], ["O", 0.1159, 0.1947, 0.3872], ["O", 0.9459, 0.4268, 0.3747], ["O", 0.5305, 0.7932, 0.6204], ["O", 0.0279, 0.6463, 0.3491], ["O", 0.96, 0.7503, 0.553], ["Zr", 0.7022, 0.6171, 0.0413], ["Ta", 0.7467, 0.3444, 0.8416], ["Zr", 0.6952, 0.0192, 0.8734], ["Ta", 0.0805, 0.9053, 0.5453], ["O", 0.0268, 0.8997, 0.3749], ["Ta", 0.806, 0.8661, 0.6113], ["O", 0.7138, 0.7628, 0.1538], ["O", 0.4462, 0.7255, 0.4173], ["O", 0.5667, 0.9668, 0.002], ["O", 0.6175, 0.566, 0.6159], ["O", 0.106, 0.214, 0.744], ["Ta", 0.6666, 0.1422, 0.373], ["O", 0.6974, 0.9664, 0.6926], ["Zr", 0.891, 0.6243, 0.8046], ["O", 0.651, 0.3019, 0.4473], ["O", 0.4968, 0.8555, 0.2009]]}, "run_times": ["r²SCAN and HSE06 on the channel's crystal in our DFT code (8 atoms): 322 s on 16 vCPUs (Intel Xeon).", "melt, quench and vibrations of the glass with PET-MAD, 6 runs (104 atoms): 978 to 2,252 s each on 4 vCPUs (AMD EPYC, Intel Xeon).", "r²SCAN relaxation of the glass in our DFT code, 6 runs (104 atoms): 138 to 628 s each on 16 vCPUs (AMD EPYC, Intel Xeon).", "levels of the glass in our DFT code, once with HSE06 and twice with dielectric-dependent PBE0, 6 runs (104 atoms): 210 to 450 s each on 16 vCPUs (AMD EPYC).", "melt and quench of the insulator on the channel with PET-MAD, 10 runs (230 atoms): 638 to 1,238 s each on 16 vCPUs (AMD EPYC, Intel Xeon).", "r²SCAN relaxation of the stack in our DFT code, 10 runs (230 atoms): 170 to 600 s each on 16 vCPUs (AMD EPYC, Intel Xeon)."]}